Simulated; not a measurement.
{"formula": "La2Ni2Ga", "space_group": "Immm", "property": "relaxed structure and formation energy", "method": {"name": "r²SCAN", "program": "dft", "known_error": "On alloys and other crystals with few anions or none in our tests, it missed measured formation enthalpies by 0.05 eV per atom and volumes by 1.5% on average. Its competing phases and elements may have used any of our builds. Put on one zero, their energies agreed within 0.13 meV per atom in nine of ten, but about one magnetic run in fifty ended in another state."}, "notes": ["A learned potential took the relaxation's first steps, and DFT finished it. No distortion of lower symmetry was looked for, except any that an order of spins or orbitals brings, so the crystal may be unstable against one.", "The hull is built from a list of measured and predicted phases of these elements, in the same method. Most of those were relaxed by a learned potential and then loosely by DFT, which in a few left the potential's cell as it was.", "In our tests the cohesive energies of 22 transition metals missed by 0.4 eV per atom on average, and a compound carries its elements' errors in proportion.", "The states at the Fermi level are averaged over about 0.1 eV.", "The formation energy is relative to double hcp La, ferromagnetic fcc Ni and α-Ga."], "structure": {"cell": {"a": 4.353, "b": 5.474, "c": 8.588}, "sites": [["La", "4i", 0, 0, 0.2997], ["Ni", "4g", 0, 0.2544, 0], ["Ga", "2b", 0, 0.5, 0.5]], "relaxed_in": "r²SCAN", "before_relaxation": {"source": "a calculated one from the Alexandria database", "space_group": "Immm", "cell": {"a": 4.363, "b": 5.518, "c": 8.624}, "sites": [["La", "4i", 0, 0, 0.298], ["Ni", "4g", 0, 0.2607, 0], ["Ga", "2b", 0, 0.5, 0.5]]}}, "values": {"formation_energy_eV_per_atom": -0.451, "energy_above_hull_meV_per_atom": 24, "cohesive_energy_eV_per_atom": 4.45, "band_gap_eV": 0.0, "states_at_fermi_level_per_eV_per_atom": 0.7, "unenhanced_sommerfeld_coefficient_mJ_per_K2_per_mol_of_atoms": 1.64, "density_g_per_cm3": 7.54, "volume_Å3_per_atom": 20.47, "magnetic_order": "none", "dimensions_of_bonding": 3, "is_polar": false, "nearest_neighbours_Å": {"Ni–Ga": 2.58, "La–Ni": 2.93}, "neighbours": {"La": "6 Ni (2 at 2.93 and 4 at 3.08 Å), 4 Ga (2 at 3.23 and 2 at 3.37 Å) and 5 La (1 at 3.44 and 4 at 3.60 Å)", "Ni": "2 Ga at 2.58 Å, 2 Ni at 2.69 and 2.79 Å and 6 La (2 at 2.93 and 4 at 3.08 Å)", "Ga": "4 Ni at 2.58 Å and 8 La (4 at 3.23 and 4 at 3.37 Å) [icosahedron]"}, "lowest_mixture_of_other_formulas": [{"formula": "LaNiGa", "space_group": "P2_1/c", "share_of_atoms": 0.6, "formation_energy_eV_per_atom": -0.615, "structure_is_from": "the Materials Project"}, {"formula": "LaNi", "space_group": "Cmcm", "share_of_atoms": 0.4, "formation_energy_eV_per_atom": -0.264, "structure_is_from": "the Materials Project"}], "energy_above_that_mixture_meV_per_atom": 24}, "notes_on_the_results": {"notes": ["Another structure of this formula, one from Alexandria in space group C2/c, lies 11 meV per atom below the crystal. That structure has a formation energy of −0.462 eV per atom and 20.5 Å³ per atom, and is listed with 10 atoms in its primitive cell. On its own mesh of k-points, that structure's gap is zero in r²SCAN.", "The relaxed crystal is itself among the listed phases, one built by analogy with a form of Pr₂Ni₂Ga.", "No lower state came from starting with parallel or opposed spins."]}, "run_times": {"relaxation_and_ground_state": ["The learned potential PET-OMat, first guess at the structure, which DFT may not use (5 atoms): 7 s on 4 vCPUs (AMD EPYC).", "r²SCAN single point, 9 runs: from 9 s (5 atoms, 320 k-points, light settings) to 24 s (10 atoms, 160 k-points, spin-polarised, light settings) on 4 vCPUs (AMD EPYC), summing to 2.2 min.", "r²SCAN single point, 3 runs (10 atoms, 192 k-points, spin-polarised, light settings): 9 s each on 16 vCPUs (AMD EPYC), summing to 27 s.", "r²SCAN relaxation (5 atoms, 432 k-points, 6 steps): 18 s on 4 vCPUs (AMD EPYC).", "r²SCAN single point with band energies (5 atoms, 480 k-points, bands at 313 k-points): 20 s on 4 vCPUs (AMD EPYC).", "Together these used 19 vCPU-minutes."]}}